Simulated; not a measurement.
{"what": "The passage of one Sn atom through monolayer 1H-MoS₂ with one Mo vacancy.", "series": ["Metals through monolayer 1H-MoS₂ with one Mo vacancy (the metal changes)", "Sn through openings in monolayer 1H-MoS₂ (the opening changes)", "Sn through sheets with one metal vacancy (the sheet changes)"], "method": "Plane-wave PAW DFT in our DFT code, with a smooth cutoff about 450 eV, Gaussian smearing of 0.01 eV, a dipole correction and a search for lower electronic states at each minimum and top. Structures, and every value that names no other method, are from r²SCAN+rVV10 on Γ alone, at its own lattice constant. The values of HSE06+rVV10, rev-vdW-DF2, RPBE are single points at those structures, and not their own minima or saddles. HSE06's rVV10 has our DFT code's own fitted damping. RPBE has no dispersion. Each value under energies includes the change that r²SCAN+rVV10 gave on a Γ-centred 3×3 k-mesh. The periodic cell is neutral, with one guest, and the sheet free-standing, with no substrate, metal film or field. Energies are static, with no zero-point or thermal terms, and with collinear spin and no spin–orbit coupling.", "search": "The learned potential PET-MAD-S 1.6 proposed the structures: it dropped the atom on up to ten spots of each face (or of one, where they're alike) and put it at 16 random places in the sheet, all within 2.4 Å of the defect's middle, and relaxed 4 ways through, of which 1 had its minima relaxed in DFT. The minima and tops given here were then relaxed in r²SCAN+rVV10, with every atom free and the cell fixed, the tops by a climbing elastic band. The atom was also dropped into the widest channel in r²SCAN+rVV10 itself. The path is the lowest over all those hops, which may be joined through copies by symmetry. Hops that looked far lower than the highest weren't climbed. No path was tried on which the atom stays behind in place of one of the sheet's, so a lower route may exist.", "lab_check": "The barriers are unchecked, as we found no measured one for a metal's passage through a known opening. Against related measurements, mostly on supported sheets or bulk crystals, r²SCAN+rVV10 missed two of our marks. Taking a top under the free atom's energy plus 0.3 eV as passable, it gave 4 of 5 reported outcomes (3 of them inferred with DFT's help), but not the only one that was blocked, Au at bilayer silica. For K on graphene it gave a binding 46% (0.46 eV) stronger, and a height just over 7% lower, than those on graphite, against marks of 25% and 7%. It met our marks on 6 bond lengths in graphene's holes (1.2% off on average; 4 are EXAFS fits of N-doped carbon powders) and on adatoms' sites and magnetism (5 of 6 right, but not Co's site).", "known_errors": "The search can miss a lower path or minimum. A second one, with other random starts and twice the effort, moved 5 of 58 random cases' barriers by over 0.1 eV: one down by 0.4 eV (53%), and four up by 8 to 14%. Another learned potential led DFT to a barrier over 0.1 eV lower in 2 of 27 (by 4 to 5%), and to such a deeper minimum in 1 of 28 (by 7% of its binding). Cells about twice as large moved 10 barriers by 0.05 eV on average (1.5% of their mean, but 45% of the smallest), and their binding energies by up to 7%, though the cases that depend most on the k-mesh weren't among them. In 4 cases VASP, on the same structures, differed by up to 0.02 eV in the barrier (at most 8%) and up to 0.13 eV in the binding energy (29% of that one).", "definitions": "A minimum counts if the guest has pulled none of the sheet's atoms from its place and lies within 3.2 Å of the defect's axis, or else only where no other was found. A landing is the lowest such one that an atom dropped from that side relaxed into, which can lie within the sheet, or at which the proposed paths stopped at over 2.1 Å from the middle on that side, if the way from there has the same top. A barrier is the path's top over that landing, so it leaves out the energy to get away again afterwards. The binding energy is the free atom's and the empty sheet's, less that of the deepest minimum that counts, which needn't lie on the path. A height is over the sheet's middle plane, as that lies about the atom. The solid metal is β-Sn.", "empty_sheet": {"cell": "Mo26S54", "unstrained_lattice_constant_A": 3.172, "faces_are_alike": true, "widest_straight_channel_radius_to_the_nuclei_A": 1.92, "cell_moment_muB": {"r²SCAN+rVV10": 0.0, "HSE06+rVV10": 0.0, "rev-vdW-DF2": 0.0, "RPBE": 0.0}, "highest_filled_and_lowest_empty_level_from_the_upper_vacuum_eV": {"r²SCAN+rVV10": [-5.96, -5.46], "HSE06+rVV10": [-6.27, -5.38]}, "about": "This is the lowest form that was found from starts near the plain cut. One whose atoms have hopped to other sites could be lower.", "largest_move_as_the_opening_relaxed_A": 0.09}, "free_atom_moment_muB": {"r²SCAN+rVV10": 2.0, "HSE06+rVV10": 2.0, "rev-vdW-DF2": 2.0, "RPBE": 2.0}, "outcome": "A trap lies on the path, out of which the atom has to climb about 2.0 eV in r²SCAN+rVV10, more than the barrier from above. In r²SCAN+rVV10 the opening holds the atom 4.5 eV more tightly than the perfect sheet does, so getting away costs more than passing.", "energies": {"barrier_from_above_eV": {"r²SCAN+rVV10": 0.71, "HSE06+rVV10": 0.51, "rev-vdW-DF2": 0.67, "RPBE": 0.79}, "binding_energy_eV": {"r²SCAN+rVV10": 5.73, "HSE06+rVV10": 6.67, "rev-vdW-DF2": 5.07, "RPBE": 4.23}, "top_over_the_free_atom_eV": {"r²SCAN+rVV10": -3.68, "HSE06+rVV10": -4.33, "rev-vdW-DF2": -3.48, "RPBE": -2.61}, "top_over_the_deepest_minimum_eV": {"r²SCAN+rVV10": 2.05, "HSE06+rVV10": 2.34, "rev-vdW-DF2": 1.6, "RPBE": 1.62}, "deepest_minimum_over_the_solid_metal_eV": {"r²SCAN+rVV10": -2.34}, "top_over_the_solid_metal_eV": {"r²SCAN+rVV10": -0.29}, "deepest_minimum_over_an_adatom_on_the_perfect_sheet_eV": {"r²SCAN+rVV10": -4.54, "HSE06+rVV10": -5.51, "rev-vdW-DF2": -3.87, "RPBE": -3.59}, "top_over_an_adatom_on_the_perfect_sheet_eV": {"r²SCAN+rVV10": -2.5, "HSE06+rVV10": -3.17, "rev-vdW-DF2": -2.27, "RPBE": -1.98}}, "agreement": {"barrier_from_above": "The 4 functionals span 0.28 eV (39% of r²SCAN+rVV10's value), and agree on the sign.", "binding_energy": "The 4 functionals span 2.44 eV (43% of r²SCAN+rVV10's value), and agree on the sign.", "top_over_the_free_atom": "The 4 functionals span 1.72 eV (47% of r²SCAN+rVV10's value), and agree on the sign."}, "landing_from_above": {"height_A": 2.82, "nearest_neighbours_A": {"S": [2.49, 2.51, 2.51]}, "guest_hirshfeld_moment_muB": 0.0, "guest_bader_charge_e": 1.08, "largest_move_of_a_sheet_atom_A": 0.45, "cell_moment_muB": {"r²SCAN+rVV10": 0.0, "HSE06+rVV10": 0.0, "rev-vdW-DF2": 0.0, "RPBE": 0.0}, "highest_filled_and_lowest_empty_level_from_the_upper_vacuum_eV": {"r²SCAN+rVV10": [-5.47, -5.08], "HSE06+rVV10": [-5.77, -4.93]}}, "deepest_minimum": {"height_A": 0.0, "nearest_neighbours_A": {"S": [2.51, 2.51, 2.52, 2.52, 2.57, 2.57], "Mo": [3.25, 3.25]}, "guest_hirshfeld_moment_muB": 0.07, "guest_bader_charge_e": 1.61, "largest_move_of_a_sheet_atom_A": 0.14, "cell_moment_muB": {"r²SCAN+rVV10": 2.0, "HSE06+rVV10": 2.0, "rev-vdW-DF2": 2.0, "RPBE": 2.0}, "about_the_moments": "On the finer k-mesh r²SCAN+rVV10 gives the cell 0.0 μB, so these moments, and the splitting of any levels, come partly from the coarser one.", "highest_filled_and_lowest_empty_level_from_the_upper_vacuum_eV": {"r²SCAN+rVV10": [-5.74, -5.41], "HSE06+rVV10": [-6.03, -5.23]}}, "top_of_the_path": {"height_A": 1.73, "nearest_neighbours_A": {"S": [2.34, 2.37, 2.37]}, "guest_hirshfeld_moment_muB": 0.0, "guest_bader_charge_e": 1.33, "largest_move_of_a_sheet_atom_A": 0.62, "cell_moment_muB": {"r²SCAN+rVV10": 0.0, "HSE06+rVV10": 0.0, "rev-vdW-DF2": 0.0, "RPBE": 0.0}, "highest_filled_and_lowest_empty_level_from_the_upper_vacuum_eV": {"r²SCAN+rVV10": [-5.42, -5.02], "HSE06+rVV10": [-5.63, -4.88]}, "energy_of_bending_the_sheet_alone_eV": 1.59}, "path": {"about": "From above to below, in r²SCAN+rVV10, without the finer mesh. Energies count from the landing from above, and the images' include the smearing's entropy.", "steps": [{"minimum_eV": 0.0, "height_A": 2.82, "nearest_neighbours_A": {"S": [2.49, 2.51, 2.51]}}, {"hop": "climbed", "top_eV": 0.71, "images_height_A": [2.82, 2.59, 1.73, 0.82, 0.27, 0.0], "images_eV": [0.0, 0.07, 0.71, -0.43, -1.14, -1.33], "images_cell_moment_muB": [0.0, 0.0, 0.0, 2.0, 2.0, 2.0]}, {"minimum_eV": -1.33, "height_A": 0.0, "nearest_neighbours_A": {"S": [2.51, 2.51, 2.52, 2.52, 2.57, 2.57], "Mo": [3.25, 3.25]}}, {"hop": "a copy of another by symmetry", "top_eV": 0.71, "images_height_A": [-0.0, -0.27, -0.82, -1.73, -2.59, -2.82], "images_eV": [-1.33, -1.14, -0.43, 0.71, 0.07, 0.0], "images_cell_moment_muB": [2.0, 2.0, 2.0, 0.0, 0.0, 0.0]}, {"minimum_eV": 0.0, "height_A": -2.82, "nearest_neighbours_A": {"S": [2.49, 2.51, 2.51]}}], "crosses_this_far_from_the_axis_A": 0.0}, "structures": {"about": "Cartesian positions in Å, from r²SCAN+rVV10, of the guest and of 24 of the sheet's atoms about its way.", "cell": [[14.276, 8.242, 0.0], [-14.276, 8.242, 0.0], [0.0, 0.0, 17.0]], "empty": ["Mo 3.17 -0.05 0.00", "S -3.13 1.81 1.54", "S -3.13 1.81 -1.54", "S 1.66 -0.96 1.57", "S 1.66 -0.96 -1.57", "Mo -1.54 2.77 0.00", "S 0.00 1.92 1.57", "S 0.00 1.92 -1.57", "S -1.59 4.62 1.55", "Mo 1.54 2.77 0.00", "S 3.13 1.81 1.55", "S 3.13 1.81 -1.55", "Mo -1.63 -2.72 0.00", "S 0.00 -3.61 1.55", "S 0.00 -3.61 -1.55", "Mo 1.63 -2.72 0.00", "S 3.20 -3.68 -1.55", "S -3.20 -3.68 1.55", "S -3.20 -3.68 -1.55", "S -4.79 -0.93 1.55", "S -4.79 -0.93 -1.55", "Mo -3.17 -0.05 0.00", "S -1.66 -0.96 1.57", "S -1.66 -0.96 -1.57"], "landing_from_above": ["Sn 0.03 0.02 2.97", "Mo 3.23 -0.09 -0.01", "S -3.20 1.87 1.61", "S -3.13 1.80 -1.50", "S 1.91 -1.11 1.76", "S 1.62 -0.93 -1.39", "Mo -1.63 2.81 0.07", "S -0.01 2.21 1.76", "S 0.00 1.87 -1.39", "S -1.62 4.69 1.55", "Mo 1.54 2.84 -0.01", "S 3.12 1.80 1.52", "S 3.09 1.79 -1.55", "Mo -1.61 -2.77 0.11", "S 0.01 -3.71 1.61", "S -0.01 -3.61 -1.50", "Mo 1.62 -2.82 0.07", "S 3.17 -3.67 -1.56", "S -3.24 -3.74 1.58", "S -3.15 -3.64 -1.52", "S -4.86 -0.94 1.58", "S -4.72 -0.91 -1.52", "Mo -3.20 -0.01 0.11", "S -1.91 -1.10 1.88", "S -1.44 -0.83 -1.19"], "deepest_minimum": ["Sn -0.03 0.02 0.00", "Mo 3.30 -0.04 0.00", "S -3.20 1.85 1.55", "S -3.20 1.85 -1.55", "S 1.74 -1.00 1.57", "S 1.74 -1.00 -1.57", "Mo -1.66 2.83 0.00", "S 0.00 1.97 1.58", "S 0.00 1.97 -1.58", "S -1.61 4.63 1.57", "Mo 1.60 2.86 0.00", "S 3.16 1.82 1.54", "S 3.16 1.82 -1.53", "Mo -1.68 -2.82 0.00", "S 0.00 -3.65 1.54", "S 0.00 -3.65 -1.54", "Mo 1.69 -2.84 0.00", "S 3.24 -3.72 -1.57", "S -3.23 -3.70 1.57", "S -3.23 -3.70 -1.57", "S -4.81 -0.92 1.57", "S -4.81 -0.92 -1.57", "Mo -3.28 0.02 0.00", "S -1.71 -0.98 1.58", "S -1.71 -0.98 -1.58"], "top_of_the_path": ["Sn -0.02 -0.01 1.97", "Mo 3.26 -0.10 0.00", "S -3.25 1.90 1.65", "S -3.14 1.79 -1.46", "S 2.03 -1.19 1.83", "S 1.58 -0.91 -1.31", "Mo -1.66 2.83 0.11", "S -0.01 2.35 1.84", "S 0.00 1.82 -1.31", "S -1.64 4.73 1.56", "Mo 1.54 2.88 0.01", "S 3.14 1.81 1.51", "S 3.08 1.78 -1.53", "Mo -1.60 -2.79 0.17", "S 0.02 -3.76 1.65", "S -0.02 -3.61 -1.46", "Mo 1.62 -2.86 0.11", "S 3.14 -3.66 -1.56", "S -3.26 -3.77 1.60", "S -3.11 -3.61 -1.51", "S -4.89 -0.94 1.60", "S -4.68 -0.89 -1.51", "Mo -3.22 0.02 0.17", "S -2.05 -1.18 2.00", "S -1.37 -0.79 -1.08"]}, "run_times": ["relaxation with r²SCAN+rVV10 in our DFT code (3 atoms): 6 s on 8 vCPUs (AMD EPYC).", "starting structures, relaxed by the learned potential PET-MAD-S 1.6 (80 atoms): 63 s on 4 vCPUs (AMD EPYC).", "r²SCAN+rVV10 relaxations in our DFT code, with searches for lower electronic states, 25 runs (80 to 81 atoms): 99 to 829 s each on 16 vCPUs (AMD EPYC, Intel Xeon).", "a search for resting places and paths, by the learned potential PET-MAD-S 1.6 (81 atoms): 604 s on 8 vCPUs (AMD EPYC).", "r²SCAN+rVV10 climbing elastic band in our DFT code, with a search for lower electronic states at its top (81 atoms): 1,885 s on 16 vCPUs (Intel Xeon).", "single points in our DFT code, with searches for lower electronic states, by r²SCAN+rVV10, rev-vdW-DF2, RPBE, 5 runs (1 to 81 atoms): 136 to 1,589 s each on 16 vCPUs (AMD EPYC, Intel Xeon).", "HSE06+rVV10 single point in our DFT code, started from r²SCAN+rVV10's, with searches for lower electronic states, 5 runs (1 to 81 atoms): 23 to 100 s each on one H200.", "single points in our DFT code, with searches for lower electronic states, by r²SCAN+rVV10 (80 atoms): 865 s on 16 vCPUs (Intel Xeon).", "r²SCAN+rVV10 relaxation of the solid metal in our DFT code (2 atoms): 20 s on 8 vCPUs (AMD EPYC)."]}